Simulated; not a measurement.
{"formula": "Ca3GeO4Cl2", "space_group": "Pnma", "property": "dielectric response", "method": {"name": "r²SCAN perturbation theory, at 0 K", "program": "dft", "known_error": "In our tests against measurements, in r²SCAN, electronic permittivities of main-group and closed-shell compounds were typically 4% too high (65 crystals)."}, "notes": ["The indices and the reflectance, at normal incidence, hold well below the gap and above the vibrations, and the polarisability is by Clausius and Mossotti's relation. A single permittivity is a mean over directions, and the single index and the reflectance follow from the mean electronic permittivity. The principal indices are listed lowest first, and the birefringence is their spread.", "Tensors have x along a and y in the plane of a and b, and a Born tensor is that of the atom at its site's listed position, with a row for each direction of the field. An element's sites are numbered in the structure's order.", "The listed frequencies are harmonic, at Γ and transverse, with each degenerate set given once. Stability away from Γ wasn't calculated.", "The remaining notes are on the crystal's structure and ground state.", "The gap in r²SCAN is typically 20 to 30% too narrow, by our tests."], "caution": "Some of these results are doubtful; see the notes after them.", "values": {"static_permittivity": null, "electronic_permittivity": 3.04, "ionic_permittivity": null, "refractive_index": 1.74, "principal_refractive_indices": [1.737, 1.743, 1.747], "birefringence": 0.009, "reflectance_below_the_gap": 0.073, "electronic_polarisability_Å3_per_formula_unit": 16.6, "static_permittivity_tensor": null, "electronic_permittivity_tensor": [[3.04, 0, 0], [0, 3.02, 0], [0, 0, 3.05]], "born_charges_e": [{"site": "Ca1", "mean": 2.37, "tensor": [[2.7, 0, -0.06], [0, 2.22, 0], [-0.03, 0, 2.2]]}, {"site": "Ca2", "mean": 2.44, "tensor": [[2.29, 0.01, -0.09], [-0.03, 2.56, 0.17], [-0.01, -0.01, 2.49]]}, {"site": "Ge", "mean": 2.91, "tensor": [[2.89, 0, 0.14], [0, 2.92, 0], [0.16, 0, 2.93]]}, {"site": "O1", "mean": -1.95, "tensor": [[-1.64, 0, -0.2], [0, -1.66, 0], [-0.28, 0, -2.56]]}, {"site": "O2", "mean": -1.96, "tensor": [[-2.04, 0, 0.02], [0, -1.81, 0], [0, 0, -2.02]]}, {"site": "O3", "mean": -1.93, "tensor": [[-1.9, -0.23, -0.12], [-0.26, -2.29, -0.05], [-0.06, 0.06, -1.6]]}, {"site": "Cl", "mean": -1.2, "tensor": [[-1.33, 0.08, 0.01], [0.07, -1.1, -0.29], [0.01, -0.28, -1.17]]}], "infrared_active_frequencies_cm-1": [19, 71, 82, 94, 103, 103, 127, 132, 141, 143, 152, 165, 176, 178, 210, 213, 215, 218, 223, 226, 229, 251, 256, 267, 273, 282, 287, 302, 317, 346, 352, 365, 405, 439, 440, 456, 484, 678, 685, 710, 746, 748, 757, 772], "permittivity_that_each_adds": null, "other_optical_frequencies_cm-1": [42, 47, 74, 80, 82, 86, 89, 94, 101, 105, 107, 114, 115, 123, 131, 142, 146, 147, 152, 153, 155, 162, 167, 169, 171, 173, 181, 181, 184, 192, 194, 205, 208, 209, 216, 218, 218, 222, 226, 233, 239, 240, 246, 255, 270, 270, 281, 304, 305, 305, 306, 314, 338, 338, 346, 351, 378, 410, 420, 429, 437, 455, 462, 499, 676, 691, 714, 722, 739, 743, 751, 757, 781], "highest_polar_longitudinal_frequency_cm-1": 786}, "structure": {"cell": {"a": 11.614, "b": 10.354, "c": 5.721}, "sites": [["Ca", "4c", 0.0395, 0.25, 0.1006], ["Ca", "8d", 0.165, 0.5807, 0.3831], ["Ge", "4c", 0.2781, 0.25, 0.3216], ["O", "4c", 0.3353, 0.25, 0.6046], ["O", "4c", 0.3973, 0.25, 0.1275], ["O", "8d", 0.1963, 0.1177, 0.222], ["Cl", "8d", 0.0713, 0.0676, 0.7474]], "relaxed_in": "r²SCAN", "starting_structure": "a measured one from the Crystallography Open Database"}, "ground_state": {"method": "r²SCAN", "program": "dft", "energy_above_hull_meV_per_atom": 4, "magnetic_order": "none"}, "notes_on_the_results": {"notes": ["The static permittivity is too unsure to count as a result. A polar vibration, at 19 cm⁻¹, is too near zero to tell whether the crystal would distort, since for such a vibration a real frequency under 23 cm⁻¹ can't be told from an imaginary one. As calculated, the static permittivity would be 11.1 along a, 36.3 along b and 9.27 along c, with a mean of 18.9. The polar vibrations' mean frequency, weighted by what each adds and taken over inverse squares, is only roughly 24 cm⁻¹.", "The lowest optical vibration's kinetic energy is 77% Cl and 14% Ca, and the highest one's 84% O and 15% Ge.", "The structure's symmetry forbids piezoelectricity."]}, "run_times": {"this_property": ["r²SCAN DFPT Γ-point phonons, permittivity and Born charges with their ground state (40 atoms, 16 k-points, further k-points of its own for the field's response): 3.9 min on 16 vCPUs (Intel Xeon)."]}}